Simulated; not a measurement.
{"formula": "La3In2Ga3O12", "space_group": "Ia-3d", "property": "refractive index and optical absorption", "method": {"name": "r²SCAN by independent particles, moved to HSE06's gap, without excitons, local fields, phonons or spin–orbit coupling", "program": "dft", "known_error": "In our tests on 54 crystals with direct gaps over 1.2 eV, it missed the refractive index measured below the gap by 3% on average, while Abbe numbers were about a quarter too high, and absorption near the edge was often only half the measured."}, "notes": ["r²SCAN misplaces the f levels of La, so the transitions from or to them are unreliable.", "The remaining notes are on the crystal's structure and ground state.", "The gap in r²SCAN is typically 20 to 30% too narrow, by our tests."], "structure": {"cell": {"a": 12.964}, "sites": [["La", "24c", 0.125, 0, 0.25], ["In", "16a", 0, 0, 0], ["Ga", "24d", 0.375, 0, 0.25], ["O", "96h", 0.0319, 0.0552, 0.6552]], "relaxed_in": "r²SCAN", "starting_structure": "a calculated one from the Materials Project"}, "values": {"refractive_index_at_long_wavelengths": 1.92, "electronic_permittivity": 3.7, "refractive_index_at_589_nm": 1.96, "abbe_number": 40, "onset_of_direct_absorption_at_1_per_μm_eV": 4.68, "onset_above_band_gap_eV": 0.13, "onset_of_direct_absorption_at_10_per_μm_eV": 6.03, "direct_absorption_at_589_nm_per_μm": 0, "efficiency_of_an_ideal_solar_cell_0.5_μm_thick_by_direct_absorption_percent": 0.0}, "ground_state": {"method": "r²SCAN", "program": "dft", "energy_above_hull_meV_per_atom": 0, "magnetic_order": "none"}, "notes_on_the_results": {"notes": ["Every transition is moved up by 1.07 eV, which makes the least direct gap 4.55 eV, as in HSE06. That is also its band gap.", "The transition across r²SCAN's least direct gap, at Γ, is forbidden or nearly so: its Kane energy 2|p|²/m is under 0.01 eV. The first transition at that point whose mean Kane energy is 1 eV or more lies 0.11 eV higher.", "Up to 12 eV, the mean ε₂, smoothed by 0.1 eV, has peaks of 5.0 at 8.7 eV and 4.4 at 10.7 eV.", "The onsets share the error of HSE06's gap. In our tests on crystals other than halides to which it gave 4 to 6 eV, HSE06 missed 14 measured band gaps by 0.4 eV on average, nearly always too narrow, and 28 edges of absorption by as much, either way."]}, "run_times": {"this_property": ["HSE06 single point (80 atoms, 2×2×2 k-mesh): 68 s on 32 vCPUs (Intel Xeon).", "r²SCAN single point with independent-particle optics (80 atoms, 3×3×3 k-mesh, 718 bands, k·p interpolation between the k-points): 1.8 min on 16 vCPUs (Intel Xeon).", "r²SCAN single point with independent-particle optics (80 atoms, 3×3×3 k-mesh, 1 k-point for the optics, 267 empty bands): 64 s on 16 vCPUs (Intel Xeon).", "Together these used 82 vCPU-minutes."]}}